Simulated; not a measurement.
{"formula": "Rb2B12H12", "space_group": "Fm-3", "property": "band gap under pressure", "method": {"name": "r²SCAN, from cells of slightly less and more volume with the shape and atoms relaxed, at 0 K", "program": "dft", "known_error": "In our tests of r²SCAN on nine mostly stiff crystals without moments, the gap's dE/d ln V was on average 1.0 eV from the measured one and its dE/dP 7 meV per GPa, though a soft crystal's error per GPa can be many times that."}, "notes": ["The remaining notes are on the crystal's structure and ground state.", "The gap in r²SCAN is typically 20 to 30% too narrow, by our tests."], "structure": {"cell": {"a": 10.843}, "sites": [["Rb", "8c", 0.25, 0.25, 0.25], ["B", "48h", 0, 0.0816, 0.1326], ["H", "48h", 0, 0.1384, 0.2273]], "relaxed_in": "r²SCAN", "starting_structure": "a calculated one from the Materials Project"}, "values": {"gap_slope_with_pressure_meV_per_GPa": 147, "gap_slope_with_log_volume_eV": -1.77, "least_direct_gap_slope_with_log_volume_eV": -2.38, "hydrostatic_bulk_modulus_GPa": 12.1}, "ground_state": {"method": "r²SCAN", "program": "dft", "energy_above_hull_meV_per_atom": 0, "band_gap_eV": 6.02, "magnetic_order": "none"}, "notes_on_the_results": {"notes": ["With 2% less and more volume (steps of 0.02 in ln V), and the shape and atoms relaxed, the pressure changes by +0.26 and −0.23 GPa, which is a bulk modulus of 12.1 GPa.", "The r²SCAN gap changes by +35 meV when squeezed and by −36 meV when stretched, so dE/d ln V is −1.77 eV and dE/dP is 147.0 meV per GPa.", "The least direct gap changes by +47 meV when squeezed and by −48 meV when stretched, so its dE/d ln V is −2.38 eV and its dE/dP is 196.9 meV per GPa."]}, "run_times": {"this_property": ["r²SCAN relaxation in a fixed cell, 3 runs (26 atoms, 5×5×5 k-mesh): from 8 s (1 step) to 11 s (4 steps) on 16 vCPUs (AMD EPYC), summing to 30 s.", "r²SCAN single point with band energies, 3 runs (26 atoms, 3×3×3 k-mesh, bands at 10 k-points): 7 to 8 s each on 4 vCPUs (AMD EPYC), summing to 22 s.", "Together these used 9.5 vCPU-minutes."]}}